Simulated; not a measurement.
{"formula": "Bi2OS2", "space_group": "P4/nmm", "property": "relaxed structure and formation energy", "method": {"name": "r²SCAN+rVV10", "program": "dft", "known_error": "On layered crystals in our tests, it missed measured formation enthalpies by 0.08 eV per atom and volumes by 1.9% on average. Its competing phases and elements may have used one too. Put on one zero, their energies agreed within 0.13 meV per atom in nine of ten, but about one magnetic run in fifty ended in another state."}, "notes": ["A learned potential took the relaxation's first steps, and DFT finished it. No distortion of lower symmetry was looked for, except any that an order of spins or orbitals brings, so the crystal may be unstable against one.", "The values with spin–orbit coupling rest on a further run, with no atom moved. All the others leave it out. In our tests on four compounds of Pb, formation energies lay 0.12 eV per atom below measured enthalpies on average without the coupling, and 0.03 below with it.", "The hull is built from a list of measured and predicted phases of these elements, in the same method. Most of those were relaxed by a learned potential and then loosely by DFT, which in a few left the potential's cell as it was.", "Without spin–orbit coupling, which lowers free atoms of Tl, Pb, Bi and Po, the cohesive energy is too high.", "A label such as Bi1 counts that element's sites, in the structure's order.", "The formation energy is relative to rhombohedral Bi, O₂ molecules and orthorhombic S₈.", "Its two gaps alone don't show whether spin–orbit coupling has inverted the bands.", "Without spin–orbit coupling, the gap in r²SCAN+rVV10 of a compound of Pb, Bi or Po can be far wider than the real one, as it is in PbTe and Bi₂Te₃.", "With spin–orbit coupling a gap in r²SCAN+rVV10 is usually too narrow, unless the bands are inverted, so it needn't be nearer the real one than the gap without."], "values": {"formation_energy_eV_per_atom": -0.788, "energy_above_hull_meV_per_atom": 0, "cohesive_energy_eV_per_atom": 3.61, "band_gap_eV": 1.08, "gap_is_direct": true, "least_direct_gap_eV": 1.08, "density_g_per_cm3": 7.63, "volume_Å3_per_atom": 21.68, "magnetic_order": "none", "formation_energy_with_spin_orbit_eV_per_atom": -0.64, "band_gap_with_spin_orbit_eV": 0.49, "least_direct_gap_with_spin_orbit_eV": 0.49, "dimensions_of_bonding": 2, "is_polar": false, "nearest_neighbours_Å": {"Bi–O": 2.34, "Bi–S": 2.5}, "neighbours": {"Bi1": "4 O at 2.34 Å and 4 S at 3.10 Å", "Bi2": "6 S (1 at 2.50, 4 at 2.81 and 1 at 3.35 Å)", "O": "4 Bi at 2.34 Å", "S1": "5 Bi (4 at 2.81 and 1 at 3.35 Å)", "S2": "5 Bi (1 at 2.50 and 4 at 3.10 Å)"}, "shortest_distances_of_other_pairs_Å": {"Bi–Bi": 3.75}, "lowest_mixture_of_other_formulas": [{"formula": "Bi2S3", "space_group": "Pnma", "share_of_atoms": 0.5, "formation_energy_eV_per_atom": -0.454, "structure_is_from": "the Materials Project"}, {"formula": "Bi2O2S", "space_group": "Pnnm", "share_of_atoms": 0.5, "formation_energy_eV_per_atom": -1.112, "structure_is_from": "the Materials Project"}], "energy_above_that_mixture_meV_per_atom": -5}, "measured": ["Measured: band gap 0.99 eV (tetragonal layered, CeOBiS2 type, powder, diffuse reflectance).", "Measured: optical gap 0.99 eV (from a Tauc plot that assumes a direct transition, at an unstated temperature, by diffuse reflectance, on a powder)."], "structure": {"origin_choice": 2, "cell": {"a": 3.948, "c": 13.912}, "sites": [["Bi", "2c", 0.25, 0.25, 0.0898], ["Bi", "2c", 0.25, 0.25, 0.6331], ["O", "2a", 0.75, 0.25, 0], ["S", "2c", 0.25, 0.25, 0.3924], ["S", "2c", 0.25, 0.25, 0.813]], "relaxed_in": "r²SCAN+rVV10", "before_relaxation": {"source": "a calculated one from the Materials Project", "space_group": "P4/nmm", "origin_choice": 2, "cell": {"a": 3.954, "c": 14.051}, "sites": [["Bi", "2c", 0.25, 0.25, 0.0891], ["Bi", "2c", 0.25, 0.25, 0.6335], ["O", "2a", 0.75, 0.25, 0], ["S", "2c", 0.25, 0.25, 0.3943], ["S", "2c", 0.25, 0.25, 0.8125]]}}, "notes_on_the_results": {"notes": ["Through its 4 O and 4 S, Bi1 shares faces with 4 Bi, edges with 4 Bi, and corners with 8 Bi. Through its 6 S, Bi2 shares edges with 8 Bi, and corners with 8 Bi (Bi–S–Bi 116 to 166°).", "The strongest bonds, judged by their lengths, form layers, and the shortest contact between those is Bi–S at 3.35 Å.", "Learned potentials relaxed some other structures of this formula and put them higher, and DFT didn't calculate them. The nearest is in space group C2/m, and is estimated to lie about 65 meV per atom higher.", "The relaxed crystal is itself among the listed phases, one from the Materials Project, and the Materials Project or the COD lists a sample in its space group.", "No moments survive from a start with parallel spins.", "The band gap is direct, at a point near k = (0.47, 0, 0.02). Here k is in the reciprocal axes of the conventional cell."]}, "run_times": {"relaxation_and_ground_state": ["r²SCAN+rVV10 single point, 2 runs (10 atoms): 6 s (32 k-points) and 20 s (50 k-points, spin-polarised) on 4 vCPUs (Intel Xeon).", "r²SCAN+rVV10 relaxation, 2 runs (10 atoms): 6 s (196 k-points, 2 steps) and 8 s (50 k-points, 7 steps) on 4 vCPUs (AMD EPYC 9R45).", "r²SCAN+rVV10 single point with band energies, 6 runs (10 atoms, 50 k-points): from 4 s (bands at 4 k-points) to 9 s (bands at 42 k-points) on 4 vCPUs, summing to 37 s.", "r²SCAN+rVV10+SOC single point with band energies, 2 runs (10 atoms, 32 k-points): 11 s (bands at 10 k-points) and 17 s (with a search for the band edges over many further k-points) on 4 vCPUs (Intel Xeon 6975P-C).", "Together these used 7.0 vCPU-minutes."]}}